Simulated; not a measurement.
{"formula": "BaNb2O6", "space_group": "C222_1", "property": "orbital make-up of the electronic states", "method": {"name": "r²SCAN, with Löwdin's projections of the states", "program": "our DFT code", "known_error": "In our tests on 61 crystals, our DFT code and VASP agreed within 0.05 eV on a centre and 1 point on a share nine times in ten, but another choice of orbitals often changes a share by 10 to 60% of itself, and typically moves a centre by 0.1 eV, or by 0.3 for an early metal's d and 0.7 for a metal's p."}, "notes": ["Our DFT code projects the states on free atoms' orbitals, made orthogonal by Löwdin's method, and our own script averages over energy, so counts and shares are approximate.", "A shell's centre is the mean energy of the middle 80% of its filled states, over all its element's atoms, and its marks are the means around their 10% and 90% points. Its count includes its share of the bonds, so a formally empty shell has one too.", "What a shell has below the lowest energy that is counted, as in the 2s bands of N, O and F, is left out, so its count can be short.", "Energies are from the valence-band top, and states are counted down to −12 eV, or −17 for Ba 5p. A shell may have gaps between its marks, so its centre is a mean and needn't be a level. Weight in a distant band can pull a mark far out, and the centre too.", "The shares of the highest filled and the lowest empty state are means over any states that are degenerate with them. Those within 0.3 eV can differ, since a flatter band nearby can outweigh that state.", "The rest of the states lies in shells that aren't named, such as most elements' outer s, or in no orbital, as between the atoms. Most metals' empty p shells aren't projected on, so their neighbours' counts and shares take in part of that weight.", "The empty d shell of Ba is projected on for the shares, and not for the counts.", "The d shell of Ba is wide enough to take in part of the neighbours' states, so its weight in the filled states can be too high.", "These states are calculated without spin–orbit coupling, which would split Ba 5p.", "The remaining notes are on the crystal's structure and ground state.", "A real form can lie above another if it is made at high pressure or temperature. DFT can also misrank two forms, as r²SCAN puts rutile above anatase, and hcp Co above bcc.", "In a wide-gap oxide of Ti, V, Nb, Ta, Mo or W, the gap in r²SCAN is typically 0 to 15% below the measured edge of absorption, by our tests."], "values": {"filled_shells": {"Ba 5p": {"electrons_per_atom": 5.9, "centre_eV": -10.3, "lower_mark_eV": -10.5, "upper_mark_eV": -9.5}, "Nb 4d": {"electrons_per_atom": 2.5, "centre_eV": -3.39, "lower_mark_eV": -4.6, "upper_mark_eV": -1.6}, "O 2p": {"electrons_per_atom": 4.9, "centre_eV": -1.97, "lower_mark_eV": -4.2, "upper_mark_eV": -0.4}}, "shares_within_0.3_eV_of_the_valence_band_top_percent": {"O 2p": 96, "Ba 5d": 1, "Nb 4d": 1, "the rest": 2}, "shares_within_0.3_eV_of_the_conduction_band_bottom_percent": {"Nb 4d": 82, "O 2p": 14, "Ba 5d": 1, "the rest": 3}, "shares_of_the_highest_filled_state_percent": {"O 2p": 97, "Nb 4d": 1, "the rest": 2}, "shares_of_the_lowest_empty_state_percent": {"Nb 4d": 85, "O 2p": 11, "Ba 5d": 2, "the rest": 2}}, "structure": {"cell": {"a": 7.821, "b": 12.278, "c": 10.34}, "sites": [["Ba", "4b", 0, 0.0735, 0.25], ["Ba", "4b", 0, 0.6304, 0.25], ["Nb", "8c", 0.2285, 0.3617, 0.0722], ["Nb", "8c", 0.2319, 0.1432, 0.9228], ["O", "4a", 0.1979, 0, 0], ["O", "4a", 0.8091, 0, 0], ["O", "8c", -0.0002, 0.3799, 0.4648], ["O", "8c", -0.0021, 0.1589, 0.6145], ["O", "8c", 0.2197, 0.2009, 0.3914], ["O", "8c", 0.2148, 0.4189, 0.25], ["O", "8c", 0.2192, 0.2035, 0.1078]], "relaxed_in": "r²SCAN", "starting_structure": "a measured one from the Crystallography Open Database"}, "ground_state": {"method": "r²SCAN", "program": "our DFT code", "energy_above_hull_meV_per_atom": 7, "magnetic_order": "none"}, "notes_on_the_results": {"notes": ["The highest energy at which Ba 5p holds most of the states is −10.10 eV, and the next band begins 5.20 eV above that.", "The remaining notes are on the crystal's structure and ground state.", "The crystal lies 7 meV per atom above another structure of this formula, a measured one (COD 1534920) in space group P2_1/c."]}, "run_times": {"this_property": ["Our DFT code, r²SCAN single point with density of states, 2 runs (36 atoms, 48 k-points, 486-point k-mesh for the density of states): 1.8 to 2.2 min each on 16 vCPUs (AMD EPYC).", "Of these, the runs added for the analysis of the shells used 29 vCPU-minutes.", "Of these, the runs added for the analysis of the band edges used 35 vCPU-minutes."]}}